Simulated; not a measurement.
{"formula": "CuGaOS", "space_group": "P2_1/c", "property": "point defect", "of": {"defect": "Si on Ga's site"}, "method": {"name": "DD-RSH-CAM supercell at one k-point, with the atoms held where r²SCAN left them after a search in PBEsol, and corrected for its size", "program": "VASP 6.6.1, with our DFT code for the band gap and the permittivities, and pydefect 0.10.1 for the correction", "known_error": "Seventeen donors' levels were 0.19 eV from measured ones on average, but the six deeper than 0.1 eV were 0.4 off and the worst 1.7."}, "notes": ["Those differ slightly, which adds to the error of any difference between the runs, and can by itself fail a check.", "Only the nearest neighbours are listed, so longer bonds may be left out.", "A shallow level's depth isn't the hybrid's own, since the model takes its mass and permittivity from the study in r²SCAN.", "The remaining notes are on the crystal's structure and ground state.", "r²SCAN puts Cu's and Ag's filled d levels too high, so such a compound's gap is typically 0.6 to 1.1 eV too narrow, and can close."], "caution": "Some of these results are doubtful; see the notes after them.", "structure": {"cell": {"a": 8.685, "b": 5.255, "c": 5.884, "beta": 86.36}, "sites": [["Cu", "4e", 0.0231, 0.2452, 0.4938], ["Ga", "4e", 0.3911, 0.0846, 0.6725], ["O", "4e", 0.468, 0.1907, 0.3785], ["S", "4e", 0.1461, 0.5139, 0.2384]], "relaxed_in": "r²SCAN", "starting_structure": "a calculated one from the Open Quantum Materials Database"}, "values": {"host_band_gap_eV": 2.11, "stable_charges": [1, 0], "transition_levels": [{"charges": "+1/0", "above_valence_band_eV": 2.08, "below_conduction_band_eV": 0.03, "kind": "shallow donor"}]}, "ground_state": {"method": "r²SCAN", "program": "our DFT code", "energy_above_hull_meV_per_atom": 90, "magnetic_order": "none"}, "notes_on_the_results": {"notes": ["Charges from +1 to −1 were calculated, in a supercell of 64 atoms whose images lie 10.5 Å apart. There, at one mean-value k-point, away from Γ, VASP relaxed twelve defect structures with PBEsol, and then, with r²SCAN, the best at each charge that the defect held. A relaxation stops, often at its first step in the second functional, once it is predicted to gain under 4 meV more in the first or 8 meV in the second, and that gain is counted. One that runs out of steps may have up to 50 meV left. The size correction (after Kumagai and Oba) uses a static permittivity of 8.4 to 11.0 by axis, from our DFT code's perturbation theory with r²SCAN. That functional gives this crystal a direct gap of only 0.44 eV, so the permittivity is a rough one, from a coarse k-mesh that avoids the points of high symmetry.", "VASP then ran DD-RSH-CAM on three of the defect's structures and on the perfect cell, with the atoms held. Those are the states that were stable in r²SCAN or might become so, and the hybrid hasn't tested any other charge. The valence-band top is the perfect cell's highest level, moved by r²SCAN's step from its k-point to the true top, and the gap of 2.1 eV is DD-RSH-CAM's by our DFT code. DD-RSH-CAM's share of exact exchange falls from 100% at short range to 16% at long range, which is the inverse of the crystal's electronic permittivity, and is half way between at 0.4 Å. In our tests DD-RSH-CAM gives Cu₂O its measured gap, but makes those of CuCl, CuBr and CuI 0.5 to 0.8 eV too wide.", "As the Fermi level rises through the gap, the defect's charge goes from +1 to 0. (+1/0) is shallow: no deeper state of its electron was found, and a hydrogen-like model with a calculated band mass of 0.19 free-electron masses binds it by roughly 0.03 eV. No negative state was found to be stable in the gap.", "Counting from the valence-band top, the study from r²SCAN's energies, in HSE06's gap of 1.3 eV, has (+1/0) shallow, about 0.03 eV from the conduction-band bottom by a hydrogen-like model.", "At a charge of +1, it has 3 O at 1.65 to 1.69 Å and 1 S at 2.11 Å, where Ga had 3 O at 1.85 to 1.91 Å and 1 S at 2.20 Å.", "In DD-RSH-CAM some of the charge is in a band at a charge of 0, so that state is left out.", "These further numbers aren't settled. A state at a charge of 0 isn't counted, since some of the charge is in a band. If it is counted, then by DD-RSH-CAM's own states, at +1, 0 and −1, (+1/0) lies 0.21 eV inside the conduction band. The energy of so spread an electron depends on the cell. At its one k-point, the perfect crystal's lowest empty level lies 0.73 eV above the conduction-band bottom, and the electron gains up to 0.29 eV by exchange with itself."]}, "run_times": {"this_property": ["Our DFT code, r²SCAN DFPT permittivity and Born charges with their ground state (16 atoms, 150 k-points, further k-points of its own for the field's response): 2.3 min on 16 vCPUs (AMD EPYC).", "Our DFT code, RPA@r²SCAN dielectric matrix at one q-point with its ground state (16 atoms, 2 k-points, 1,118 empty bands, 150 eV screening cutoff): 47 s on 16 vCPUs (Intel Xeon).", "Our DFT code, DD-RSH-CAM single point (16 atoms, 75 k-points): 3.2 min on 16 vCPUs (Intel Xeon).", "Our DFT code, r²SCAN single point (16 atoms, 36 k-points): 6 s on 4 vCPUs (AMD EPYC 9R45).", "Our DFT code, HSE06 single point (16 atoms, 75 k-points): 1.7 min on 16 vCPUs (Intel Xeon).", "Our DFT code, r²SCAN single point with band energies (16 atoms, 80 k-points, bands at 4 k-points): 20 s on 4 vCPUs (Intel Xeon).", "Our DFT code, r²SCAN DFPT permittivity and Born charges with their ground state (16 atoms, 32 k-points): 90 s on 16 vCPUs (AMD EPYC).", "Our DFT code, r²SCAN DFPT Γ-point phonons with their ground state (16 atoms, 32 k-points): 19 min on 16 vCPUs (Intel Xeon).", "pydefect, finite-size charge corrections, 13 runs: 2 to 4 s each on 4 vCPUs, summing to 36 s.", "Its runs, timed or not, include those on the perfect crystal, and the semilocal search for the defect's structures."]}}